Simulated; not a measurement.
{"material": "amorphous In₅₁Sn₂₉Zn₁₂Ge₈ oxide", "nominal_atomic_percent": {"Ge": 3.05, "In": 19.43, "O": 61.9, "Sn": 11.05, "Zn": 4.57}, "how_its_cells_were_made": "The learned potential PET-MAD-S 1.6 cooled 6 melts of about 100 atoms (starting temperature 3300 to 4000 K) at 73 to 88 K/ps, with its pressure corrected to DFT's, to 45% of their starting temperature, and then to 300 K in a few ps. VASP, in r²SCAN+rVV10 without spin, then relaxed each glass's atoms and volume at 0 K. Springs kept the hot anions from pairing. So fast a quench leaves more disorder than a real glass has, and the composition may really crystallise or unmix.", "cell": "Number 2 of 6. One cell's values scatter about the glass's.", "atoms_in_the_cell": {"Ge": 3, "In": 20, "O": 62, "Sn": 11, "Zn": 4}, "structure": {"method": "A learned potential's quench, last relaxed in r²SCAN+rVV10 by our DFT code.", "cubic_cell_side_angstrom": 10.919, "positions_angstrom": {"Ge": [[2.05, 2.08, 10.08], [0.81, 7.04, 10.67], [9.58, 9.91, 6.86]], "In": [[1.03, 4.72, 8.3], [3.3, 0.7, 4.38], [7.23, 2.38, 0.65], [9.94, 1.99, 9.29], [4.27, 6.88, 7.4], [3.88, 3.64, 6.82], [6.26, 9.55, 5.88], [9.6, 4.8, 6.2], [10.29, 1.63, 1.7], [9.68, 9.55, 0.2], [4.71, 8.1, 10.6], [7.7, 7.45, 8.63], [7.58, 10.83, 3.04], [1.96, 10.04, 1.18], [6.72, 5.93, 5.32], [4.22, 8.78, 3.34], [7.43, 0.15, 9.22], [8.77, 1.67, 5.34], [9.42, 5.32, 0.01], [4.32, 4.33, 9.78]], "O": [[7.9, 5.74, 7.06], [8.64, 9.22, 2.01], [0.44, 2.01, 10.9], [6.44, 9.08, 3.55], [1.35, 7.71, 1.33], [4.91, 6.78, 3.11], [10.77, 4.98, 4.24], [0.08, 8.04, 4.27], [4.11, 6.1, 0.06], [4.23, 1.8, 6.0], [2.63, 8.15, 6.96], [5.94, 3.94, 0.15], [5.58, 4.23, 8.08], [1.89, 7.38, 9.37], [5.67, 7.59, 6.03], [1.04, 2.45, 8.61], [3.39, 1.35, 2.34], [3.78, 9.36, 9.26], [8.17, 8.86, 6.92], [4.06, 9.44, 1.27], [0.56, 5.27, 10.36], [0.14, 6.11, 6.95], [3.62, 2.37, 8.84], [2.23, 5.28, 2.37], [2.28, 9.8, 3.35], [9.01, 3.55, 1.33], [2.28, 6.71, 4.54], [1.4, 1.19, 5.07], [0.07, 10.56, 1.94], [2.45, 0.07, 7.81], [9.3, 0.36, 7.97], [7.82, 5.59, 9.71], [10.01, 7.46, 10.51], [10.32, 2.86, 5.88], [5.65, 0.62, 10.28], [4.64, 4.2, 2.5], [3.14, 5.22, 8.19], [5.64, 7.37, 8.84], [9.87, 10.6, 5.28], [2.77, 3.43, 0.1], [0.76, 9.74, 10.26], [5.89, 10.91, 7.67], [7.81, 2.42, 9.53], [8.95, 0.7, 0.06], [7.1, 0.41, 5.11], [8.03, 4.14, 4.69], [0.16, 9.01, 7.25], [8.95, 1.48, 3.26], [1.78, 3.71, 6.49], [6.34, 1.12, 1.97], [4.72, 5.19, 5.61], [4.42, 10.01, 5.0], [7.56, 2.64, 6.84], [0.83, 2.8, 2.68], [6.31, 7.52, 0.89], [8.23, 6.74, 4.11], [9.72, 4.0, 8.4], [2.9, 3.5, 4.19], [8.04, 9.18, 9.76], [7.46, 5.62, 1.96], [2.86, 0.61, 10.63], [10.05, 6.08, 1.95]], "Sn": [[0.96, 3.17, 4.67], [8.94, 4.83, 3.08], [5.57, 5.57, 1.32], [3.68, 5.38, 3.9], [7.54, 4.05, 8.34], [0.8, 6.57, 2.98], [7.49, 7.7, 2.51], [2.77, 3.25, 2.1], [4.22, 0.38, 8.86], [1.83, 9.24, 8.6], [1.04, 7.56, 5.96]], "Zn": [[0.31, 10.07, 3.86], [1.63, 1.58, 6.95], [4.71, 0.47, 1.12], [6.05, 1.59, 6.36]]}}, "density": {"method": "The volume that VASP's r²SCAN+rVV10 gave after the learned potential's quench.", "known_error": "It was 4% from the measured density (root mean square) in 45 oxide glasses and dense films.", "g_per_cm3": 6.47}, "thermal_conductivity": {"method": "Calculated by the harmonic theory of Allen and Feldman, in r²SCAN+rVV10 without spin, by our plane-wave PAW DFT code. That relaxed the cell's atoms again at its volume, to 0.003 eV/Å, and found its force constants by perturbation theory, at 500 eV and Γ. They were interpolated to 4×4×4 wavevectors, with the long-ranged forces of the Born charges. A mode's diffusivity sums its couplings to the others by the heat flux, and we gave that sum's delta function a Gaussian's standard deviation of 1 meV, which is four spacings of the lower half of the modes. The modes have Bose–Einstein statistics, and the structure is frozen at every temperature. Anharmonicity, the long free paths of sound waves, any electrons' heat and a film's interfaces are left out.", "known_error": "It usually reads low, and it failed its check on films. For about 55 bulk oxide glasses at room temperature, it gave a median 0.8 of the measured value, and 0.65 to 1.1 for eight in ten. About a quarter of those were measured as diffusivities, which we multiplied by our own heat capacities. For 19 oxide and nitride films the median was 0.8 too, but that range was 0.5 to 1.6, and it predicted the changes between one laboratory's films no better than assuming none. In–Zn and In–Ga–Zn oxides read 0.45 to 0.75, and no oxide of Hf or Zr could be checked. Other temperatures are nearly unchecked, and the cold values can be much lower still, as Si₃N₄'s was at 100 K.", "at_300_k_w_per_m_k": 0.767, "along_x_y_and_z_at_300_k_w_per_m_k": [0.802, 0.721, 0.78], "by_temperature_w_per_m_k": {"100 K": 0.438, "150 K": 0.571, "200 K": 0.662, "250 K": 0.724, "300 K": 0.767, "400 K": 0.82, "500 K": 0.848, "600 K": 0.865}}, "dielectric_response": {"method": "Perturbation theory in r²SCAN+rVV10 by our DFT code, on a shifted 2×2×2 mesh, with the ions' part from the harmonic modes at Γ. One soft mode can dominate that part in a cell.", "known_error": "These weren't themselves checked against measurements. In 356 oxide cells both constants were a median 2% above those of a method in VASP, whose static constant erred by about 25% against measured oxides. That one was 1.6 to 1.8 times too high for five of nine films with much La or Zr, and only 0.4 to 0.6 of the four highest measured constants, those of Nb₂O₅, SrTa₂O₆, LaLuO₃ and a bismuth borate.", "electronic_dielectric_constant": 4.27, "static_dielectric_constant": 16.1, "mean_born_charges_e": {"Ge": 3.46, "In": 3.32, "O": -2.08, "Sn": 3.96, "Zn": 2.2}}, "run_times": ["r²SCAN+rVV10 relaxation, perturbation theory with a field and Allen–Feldman sums in our DFT code (100 atoms): 703 s on 16 vCPUs (AMD EPYC)."]}